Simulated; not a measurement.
{"formula": "Al7Te10", "space_group": "R32", "property": "dielectric response", "method": {"name": "r²SCAN perturbation theory for the field, and r²SCAN+rVV10 finite displacements for the vibrations, at 0 K", "program": "dft", "known_error": "In our tests against measurements, in r²SCAN, electronic permittivities of main-group and closed-shell compounds were typically 4% too high (65 crystals), and static ones under 20 were 4% off (85, mostly measured at room temperature)."}, "notes": ["The indices and the reflectance, at normal incidence, hold well below the gap and above the vibrations, and the polarisability is by Clausius and Mossotti's relation. A single permittivity is a mean over directions, and the single index and the reflectance follow from the mean electronic permittivity. The principal indices are listed lowest first, and the birefringence is their spread.", "Tensors have x along a and y in the plane of a and b, and a Born tensor is that of the atom at its site's listed position, with a row for each direction of the field. An element's sites are numbered in the structure's order.", "The listed frequencies are harmonic, at Γ and transverse, with each degenerate set given once. Stability away from Γ wasn't calculated.", "The static permittivity is for a cell that keeps its shape, so it leaves out any part from a piezoelectric strain.", "The values leave out spin–orbit coupling.", "The remaining notes are on the crystal's structure and ground state.", "The gap in r²SCAN+rVV10 is typically 20 to 30% too narrow, by our tests."], "values": {"static_permittivity": 9.4, "electronic_permittivity": 6.98, "ionic_permittivity": 2.42, "refractive_index": 2.64, "principal_refractive_indices": [2.617, 2.617, 2.691], "birefringence": 0.074, "reflectance_below_the_gap": 0.203, "electronic_polarisability_Å3_per_formula_unit": 86.9, "static_permittivity_tensor": [[8.8, 0, 0], [0, 8.8, 0], [0, 0, 10.6]], "electronic_permittivity_tensor": [[6.85, 0, 0], [0, 6.85, 0], [0, 0, 7.24]], "born_charges_e": [{"site": "Al1", "mean": 1.62, "tensor": [[1.73, 0.74, 0], [-0.74, 1.73, 0], [0, 0, 1.4]]}, {"site": "Al2", "mean": 2.25, "tensor": [[2.33, -0.46, 0.57], [-0.1, 1.64, 0.03], [0.04, -0.51, 2.77]]}, {"site": "Al3", "mean": 2.41, "tensor": [[2.47, -0.4, 0.36], [-0.51, 2.24, -0.01], [0.17, -0.32, 2.51]]}, {"site": "Te1", "mean": -1.64, "tensor": [[-2.06, -0.14, 0], [0.14, -2.06, 0], [0, 0, -0.82]]}, {"site": "Te2", "mean": -1.67, "tensor": [[-1.25, 0, 0], [0, -2.24, -1.1], [0, -0.95, -1.51]]}, {"site": "Te3", "mean": -1.33, "tensor": [[-1.0, 0, 0], [0, -1.16, 0.37], [0, 0.59, -1.82]]}, {"site": "Te4", "mean": -1.53, "tensor": [[-1.81, -0.16, -0.24], [-0.16, -1.03, -0.19], [-0.04, -0.28, -1.74]]}, {"site": "Te5", "mean": -1.62, "tensor": [[-0.99, -0.59, 0.12], [-0.43, -1.79, -0.18], [0.03, -0.15, -2.06]]}], "infrared_active_frequencies_cm-1": [31, 37, 47, 52, 54, 56, 58, 59, 59, 65, 67, 67, 71, 73, 76, 79, 83, 83, 85, 87, 93, 98, 103, 128, 130, 131, 133, 136, 142, 202, 246, 251, 258, 260, 265, 268, 271, 280, 282, 289, 299, 305, 309, 316, 328, 334, 341, 343, 359, 373], "permittivity_that_each_adds": [0.28, 0.07, 0.0, 0.01, 0.01, 0.0, 0.05, 0.06, 0.0, 0.0, 0.01, 0.0, 0.0, 0.01, 0.0, 0.0, 0.01, 0.02, 0.01, 0.01, 0.01, 0.0, 0.0, 0.0, 0.0, 0.0, 0.0, 0.0, 0.0, 0.04, 0.01, 0.24, 0.45, 0.21, 0.08, 0.09, 0.13, 0.09, 0.07, 0.01, 0.0, 0.03, 0.0, 0.09, 0.14, 0.04, 0.05, 0.01, 0.0, 0.08], "other_optical_frequencies_cm-1": [38, 59, 72, 75, 91, 100, 120, 130, 144, 254, 263, 298, 322, 345, 379, 399], "highest_polar_longitudinal_frequency_cm-1": 378}, "structure": {"cell": {"a": 14.497, "c": 18.019}, "sites": [["Al", "6c", 0, 0, 0.0717], ["Al", "18f", 0.0048, 0.5905, 0.7487], ["Al", "18f", 0.0783, 0.8847, 0.2698], ["Te", "6c", 0, 0, 0.3294], ["Te", "9d", 0.4152, 0, 0], ["Te", "9e", 0.8255, 0, 0.5], ["Te", "18f", 0.0319, 0.5647, 0.3938], ["Te", "18f", 0.0574, 0.1919, 0.1289]], "relaxed_in": "r²SCAN+rVV10", "starting_structure": "a calculated one from the Materials Project"}, "ground_state": {"method": "r²SCAN+rVV10", "program": "dft", "energy_above_hull_meV_per_atom": 0, "magnetic_order": "none"}, "notes_on_the_results": {"notes": ["Of the 2.42 that the ions add to the mean permittivity, 0.45 comes from the vibration at 258 cm⁻¹ (kinetic energy 84% Al and 16% Te), 0.28 from that at 31 cm⁻¹ (98% Te) and 0.24 from that at 251 cm⁻¹ (82% Al and 18% Te). The polar vibrations' mean frequency, weighted by what each adds and taken over inverse squares, is 76 cm⁻¹.", "The lowest optical vibration's kinetic energy is 98% Te, and the highest one's 99% Al."]}, "run_times": {"this_property": ["r²SCAN+rVV10 finite-difference Γ-point phonons with their ground state (34 atoms, 3×3×3 k-mesh): 27 s on one H100 GPU.", "r²SCAN DFPT permittivity and Born charges with their ground state (34 atoms, 3×3×3 k-mesh, further k-points of its own for the field's response): 96 s on 16 vCPUs (AMD EPYC).", "Together these used 26 vCPU-minutes and 27 s of an H100."]}}